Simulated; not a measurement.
{"formula": "C3H8CaNO7P", "space_group": "P2_1", "property": "relaxed structure and formation energy", "method": {"name": "r²SCAN+rVV10", "program": "dft", "known_error": "On molecular and organic crystals with hydrogen in our tests, none with a Hubbard U, it put 14 formation energies 0.1 eV per atom below their measured enthalpies, and made volumes 5% too small, on average. Its competing phases and elements may have used any of our builds. Put on one zero, their energies agreed within 0.13 meV per atom in nine of ten, but about one magnetic run in fifty ended in another state."}, "notes": ["The hull is built from a list of measured and predicted phases of these elements, in the same method. Most of those were relaxed by a learned potential and then loosely by DFT, which in a few left the potential's cell as it was.", "The formation energy leaves out zero-point energy, which matters with so much hydrogen, and in our tests those of compounds rich in N–H bonds lay 0.06 to 0.19 eV per atom below their measured enthalpies.", "An organic compound can lie far above the hull and still keep, since its bonds change only over high barriers.", "The groups are judged by their atoms' distances, and leave out bonds to metals.", "A label such as C1 counts that element's sites, in the structure's order.", "The formation energy is relative to fcc Ca, graphite, black P (measured enthalpies usually start from red P or else from white P, which lies higher), O₂ molecules, N₂ molecules and H₂ molecules.", "Our list of phases has no other structure of this formula, so none was compared.", "The gap in r²SCAN+rVV10 is typically 20 to 30% too narrow, by our tests."], "values": {"formation_energy_eV_per_atom": -1.287, "energy_above_hull_meV_per_atom": 98, "cohesive_energy_eV_per_atom": 4.73, "band_gap_eV": 5.4, "gap_is_direct": false, "least_direct_gap_eV": 5.48, "density_g_per_cm3": 2.12, "volume_Å3_per_atom": 8.99, "magnetic_order": "none", "covalent_groups_of_non_metals_per_formula_unit": {"C3H6NO6P": 1, "H2O": 1}, "dimensions_of_bonding": 3, "is_polar": true, "nearest_neighbours_Å": {"O–H": 0.98, "N–H": 1.03, "C–H": 1.09, "C–O": 1.24, "P–O": 1.51, "Ca–O": 2.28}, "neighbours": {"Ca": "6 O at 2.28 to 2.39 Å [CaO₆ octahedron, angles 81 to 102°]", "C1": "2 O at 1.24 and 1.26 Å (125° apart) and 1 C at 1.52 Å", "C2": "1 H at 1.09 Å, 1 N at 1.48 Å and 2 C at 1.52 and 1.53 Å", "C3": "2 H at 1.09 and 1.10 Å (109° apart), 1 O at 1.43 Å and 1 C at 1.53 Å (O–C–C 113°)", "P": "4 O (1 at 1.51, 2 at 1.52 and 1 at 1.64 Å)", "O1 and O2": "1 C at 1.24 to 1.26 Å and 1 Ca at 2.28 to 2.32 Å", "O3, O4 and O6": "1 P at 1.51 to 1.52 Å and 1 Ca at 2.29 to 2.30 Å", "O5": "2 H at 0.98 Å (105° apart) and 1 Ca at 2.39 Å", "O7": "1 C at 1.43 Å and 1 P at 1.64 Å (C–O–P 121°)", "N": "3 H (1 at 1.03, 1 at 1.04 and 1 at 1.05 Å) and 1 C at 1.48 Å", "H1": "1 N at 1.03 Å, facing 1 O at 2.18 Å (N–H···O 143°)", "H2": "1 N at 1.05 Å, facing 1 O at 1.67 Å (N–H···O 170°)", "H3, H6 and H7": "1 C at 1.09 to 1.10 Å", "H4": "1 N at 1.04 Å, facing 1 O at 1.90 Å (N–H···O 163°)", "H5 and H8": "1 O at 0.98 Å, facing 1 O at 1.80 to 1.90 Å (O–H···O 163 to 175°)"}, "lowest_mixture_of_other_formulas": [{"formula": "NH4HCO3", "space_group": "Pccn", "share_of_atoms": 0.238, "formation_energy_eV_per_atom": -0.965, "structure_is_from": "the Materials Project"}, {"formula": "CaHPO4·2H2O", "space_group": "Cc", "share_of_atoms": 0.232, "formation_energy_eV_per_atom": -1.915, "structure_is_from": "the Materials Project"}, {"formula": "(NH4)2HPO4", "space_group": "P2_1/c", "share_of_atoms": 0.191, "formation_energy_eV_per_atom": -1.097, "structure_is_from": "the Materials Project"}, {"formula": "Ca5(PO4)3(OH)", "space_group": "P6_3", "share_of_atoms": 0.131, "formation_energy_eV_per_atom": -3.104, "structure_is_from": "the Materials Project"}, {"formula": "C", "share_of_atoms": 0.119}, {"formula": "H2O", "space_group": "R-3", "share_of_atoms": 0.089, "formation_energy_eV_per_atom": -1.067, "structure_is_from": "the Materials Project"}], "energy_above_that_mixture_meV_per_atom": 98}, "structure": {"cell": {"a": 5.49, "b": 12.517, "c": 5.684, "beta": 104.91}, "sites": [["Ca", "2a", 0.0508, -0.0031, 0.0412], ["C", "2a", 0.1359, 0.2407, 0.8341], ["C", "2a", 0.2191, 0.207, 0.6104], ["C", "2a", 0.4935, 0.7141, 0.3301], ["P", "2a", 0.367, 0.5508, 0.5766], ["O", "2a", 0.0513, 0.3326, 0.8406], ["O", "2a", 0.1659, 0.1728, 0.0028], ["O", "2a", 0.1805, 0.5026, 0.3567], ["O", "2a", 0.2754, 0.5518, 0.8062], ["O", "2a", 0.3617, 0.9298, 0.8511], ["O", "2a", 0.3738, 0.0002, 0.3904], ["O", "2a", 0.3921, 0.6784, 0.5245], ["N", "2a", 0.0943, 0.2749, 0.3998], ["H", "2a", 0.0973, 0.7713, 0.6231], ["H", "2a", 0.1309, 0.2431, 0.2411], ["H", "2a", 0.1591, 0.125, 0.5643], ["H", "2a", 0.1466, 0.3548, 0.4194], ["H", "2a", 0.3622, 0.9512, 0.6845], ["H", "2a", 0.434, 0.7972, 0.2963], ["H", "2a", 0.417, 0.6678, 0.1638], ["H", "2a", 0.5106, 0.9636, 0.9568]], "relaxed_in": "r²SCAN+rVV10", "before_relaxation": {"source": "a measured one from the Crystallography Open Database", "space_group": "P2_1", "cell": {"a": 5.534, "b": 12.759, "c": 5.74, "beta": 104.77}, "sites": [["Ca", "2a", 0.0397, 0, 0.0438], ["C", "2a", 0.138, 0.2433, 0.8444], ["C", "2a", 0.2171, 0.2072, 0.6238], ["C", "2a", 0.4972, 0.7103, 0.3177], ["P", "2a", 0.3734, 0.5515, 0.5678], ["O", "2a", 0.0758, 0.3365, 0.8573], ["O", "2a", 0.1424, 0.1754, 0.002], ["O", "2a", 0.2027, 0.5016, 0.3474], ["O", "2a", 0.269, 0.5551, 0.7851], ["O", "2a", 0.331, 0.927, 0.8384], ["O", "2a", 0.3668, 0.0042, 0.3847], ["O", "2a", 0.399, 0.6763, 0.5123], ["N", "2a", 0.1005, 0.2753, 0.4141], ["H", "2a", 0.07, 0.7739, 0.65], ["H", "2a", 0.13, 0.2429, 0.27], ["H", "2a", 0.169, 0.1379, 0.589], ["H", "2a", 0.194, 0.3319, 0.436], ["H", "2a", 0.334, 0.9439, 0.73], ["H", "2a", 0.43, 0.7889, 0.28], ["H", "2a", 0.45, 0.6699, 0.16], ["H", "2a", 0.48, 0.9449, 0.94]]}}, "measured": ["Measured at 296 K: a = 5.534 Å, b = 12.759 Å, c = 5.740 Å and β = 104.77° (Suga and Okabe, Acta Crystallographica C, 1996; COD 2005212). The relaxed volume is 3.7% smaller. In the measured cell, the relaxed fractional coordinates put every atom but H within 0.18 Å of its measured place, and every H within 0.40 Å. A measured place of H is often rough, above all where it was found with X-rays, which hardly see H and put it too near the atom that it is bonded to."], "notes_on_the_results": {"notes": ["DFT reaches this structure both by itself and after a learned potential has taken the relaxation's first steps. No distortion of lower symmetry was looked for, except any that an order of spins or orbitals brings, so the crystal may be unstable against one.", "Through its 6 O, Ca shares corners with 3 P. Through its 4 O, P shares corners with 3 Ca. That count leaves out C and N.", "No moments survive from a start with parallel spins.", "The band gap is indirect, from the zone-boundary point k = (0.5, 0, 0) to Γ. The least direct gap lies at a point near k = (0.11, 0, 0.06). Here k is in the reciprocal axes of the conventional cell."]}, "run_times": {"relaxation_and_ground_state": ["The learned potential PET-MAD, first guess at the structure, which DFT may not use (42 atoms): 25 s on 4 vCPUs (Intel Xeon).", "r²SCAN+rVV10 single point, 3 runs (42 atoms): from 17 s (24 k-points, spin-polarised) to 27 s (96 k-points) on 16 vCPUs (AMD EPYC), summing to 62 s.", "r²SCAN+rVV10 relaxation, 2 runs (42 atoms): 23 s (18 k-points, 12 steps) and 24 s (24 k-points, 9 steps) on 16 vCPUs (AMD EPYC).", "r²SCAN+rVV10 single point with band energies, 4 runs (42 atoms, 24 k-points): from 13 s (bands at 10 k-points) to 34 s (bands at 87 k-points) on 16 vCPUs (AMD EPYC), summing to 75 s.", "Together these used 51 vCPU-minutes."]}}